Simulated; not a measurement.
{"formula": "BaCaAsH", "space_group": "P6_3mc", "property": "relaxed structure and formation energy", "method": {"name": "r²SCAN+rVV10", "program": "dft"}, "notes": ["A learned potential took the relaxation's first steps, and DFT finished it. No distortion of lower symmetry was looked for, except any that an order of spins or orbitals brings, so the crystal may be unstable against one.", "The hull is built from a list of measured and predicted phases of these elements, in the same method. Most of those were relaxed by a learned potential and then loosely by DFT, which in a few left the potential's cell as it was.", "The formation energy leaves out zero-point energy, which matters with so much hydrogen.", "The formation energy is relative to bcc Ba, fcc Ca, grey As and H₂ molecules.", "Our list of phases has no other structure of this formula, so none was compared.", "The gap in r²SCAN+rVV10 is typically 20 to 30% too narrow, by our tests."], "values": {"formation_energy_eV_per_atom": -1.099, "energy_above_hull_meV_per_atom": 40, "cohesive_energy_eV_per_atom": 3.56, "band_gap_eV": 1.94, "gap_is_direct": false, "least_direct_gap_eV": 1.99, "density_g_per_cm3": 3.77, "volume_Å3_per_atom": 27.91, "magnetic_order": "none", "dimensions_of_bonding": 3, "is_polar": true, "nearest_neighbours_Å": {"Ca–H": 2.28, "Ba–H": 2.85, "Ca–As": 2.87}, "neighbours": {"Ba": "3 H at 2.85 Å and 4 As (3 at 3.45 and 1 at 3.47 Å)", "Ca": "1 H at 2.28 Å and 3 As at 2.87 Å [CaHAs₃ tetrahedron, angles 103 to 115°]", "As": "3 Ca at 2.87 Å and 4 Ba (3 at 3.45 and 1 at 3.47 Å)", "H": "1 Ca at 2.28 Å and 3 Ba at 2.85 Å"}, "shortest_distances_of_other_pairs_Å": {"Ba–Ca": 3.88}, "lowest_mixture_of_other_formulas": [{"formula": "Ba5As3H", "space_group": "P6_3/mcm", "share_of_atoms": 0.45, "formation_energy_eV_per_atom": -1.269, "structure_is_by_analogy": true}, {"formula": "Ca5As3H", "space_group": "P6_3/mcm", "share_of_atoms": 0.3, "formation_energy_eV_per_atom": -1.312, "structure_is_by_analogy": true}, {"formula": "CaH2", "space_group": "Pnma", "share_of_atoms": 0.25, "formation_energy_eV_per_atom": -0.697, "structure_is_from": "the Materials Project"}], "energy_above_that_mixture_meV_per_atom": 40}, "structure": {"cell": {"a": 4.846, "c": 10.98}, "sites": [["Ba", "2b", "1/3", "2/3", 0], ["Ca", "2a", 0, 0, 0.2447], ["As", "2b", "1/3", "2/3", 0.6844], ["H", "2a", 0, 0, 0.4522]], "relaxed_in": "r²SCAN+rVV10", "before_relaxation": {"source": "a calculated one from the Alexandria database", "space_group": "P6_3mc", "cell": {"a": 4.876, "c": 11.112}, "sites": [["Ba", "2b", "1/3", "2/3", 0], ["Ca", "2a", 0, 0, 0.2452], ["As", "2b", "1/3", "2/3", 0.6846], ["H", "2a", 0, 0, 0.4515]]}}, "notes_on_the_results": {"notes": ["Through its 4 As and 3 H, Ba shares edges with 6 Ba and 6 Ca, and corners with 6 Ba and 3 Ca. Through its 3 As and 1 H, Ca shares edges with 6 Ba, and corners with 3 Ba and 6 Ca (Ca–As–Ca 115°).", "No moments survive from a start with parallel spins.", "The band gap is indirect, from a point near k = (0.12, 0.13, 0) to M. The least direct gap lies at M. Here k is in the reciprocal axes of the conventional cell."], "on_the_method": {"known_error": "On compounds with a large volume per atom in our tests, it missed measured formation enthalpies by 0.06 eV per atom and volumes by 1.7% on average. Its competing phases and elements may have used any of our builds. Put on one zero, their energies agreed within 0.13 meV per atom in nine of ten, but about one magnetic run in fifty ended in another state."}}, "run_times": {"relaxation_and_ground_state": ["The learned potential PET-MAD, first guess at the structure, which DFT may not use (8 atoms): 13 s on 4 vCPUs (Intel Xeon).", "r²SCAN+rVV10 single point, 2 runs (8 atoms): 17 s (50 k-points, spin-polarised) and 39 s (256 k-points) on 4 vCPUs (Intel Xeon).", "r²SCAN+rVV10 relaxation (8 atoms, 50 k-points, 6 steps): 16 s on 4 vCPUs (Intel Xeon).", "r²SCAN+rVV10 single point with band energies, 3 runs (8 atoms, 75 k-points): from 15 s (bands at 10 k-points) to 27 s (bands at 46 k-points) on 4 vCPUs (Intel Xeon), summing to 60 s.", "Together these used 9.7 vCPU-minutes."]}}